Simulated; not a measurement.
{"formula": "TeO2", "space_group": "P2_12_12_1", "property": "point defect", "of": {"defect": "Sn on Te's site"}, "method": {"name": "DD-RSH-CAM supercell at one k-point, with the atoms held where r²SCAN left them after a search in PBEsol, and corrected for its size", "program": "VASP 6.6.1, with our DFT code for the band gap and the permittivities, and pydefect 0.10.1 for the correction", "known_error": "This sort of defect wasn't checked systematically, but donors' levels deeper than 0.1 eV were 0.4 eV from measured ones on average, and anion vacancies' 0.2 eV."}, "notes": ["Charges from 0 to −2 were calculated, in a supercell of 48 atoms whose images lie 9.8 Å apart. There, at one mean-value k-point, away from Γ, VASP relaxed eight defect structures with PBEsol, and then, with r²SCAN, the best at each charge that the defect held. A relaxation stops, often at its first step in the second functional, once it is predicted to gain under 4 meV more in the first or 8 meV in the second, and that gain is counted. One that runs out of steps may have up to 50 meV left. The size correction (after Kumagai and Oba) uses a static permittivity of 11 to 22 by axis.", "Only the nearest neighbours are listed, so longer bonds may be left out.", "The remaining notes are on the crystal's structure and ground state.", "The gap in r²SCAN is typically 20 to 30% too narrow, by our tests.", "With spin–orbit coupling a gap in r²SCAN is usually too narrow, so it needn't be nearer the real one than the gap without."], "caution": "Some of these results are doubtful; see the notes after them.", "values": {"host_band_gap_eV": 5.17, "stable_charges": [0, -1, -2], "further_charges_may_be_stable": true, "transition_levels": [{"charges": "0/-1", "above_valence_band_eV": 2.85, "below_conduction_band_eV": 2.32}, {"charges": "-1/-2", "above_valence_band_eV": 2.93, "below_conduction_band_eV": 2.24}]}, "structure": {"cell": {"a": 4.433, "b": 4.882, "c": 8.785}, "sites": [["Te", "4a", 0.1184, 0.0321, 0.3975], ["O", "4a", 0.1712, 0.2464, 0.2246], ["O", "4a", 0.2252, 0.3572, 0.5397]], "relaxed_in": "r²SCAN", "starting_structure": "a measured one from the Crystallography Open Database"}, "ground_state": {"method": "r²SCAN", "program": "our DFT code", "energy_above_hull_meV_per_atom": 0, "magnetic_order": "none"}, "notes_on_the_results": {"notes": ["VASP then ran DD-RSH-CAM on three of the defect's structures and on the perfect cell, with the atoms held. Those are the states that were stable in r²SCAN or might become so, and the hybrid hasn't tested any other charge. The valence-band top is the perfect cell's highest level, moved by r²SCAN's step from its k-point to the true top, and the gap of 5.2 eV is DD-RSH-CAM's by our DFT code. These values leave out spin–orbit coupling, which narrows the ground state's gap by 0.13 eV. DD-RSH-CAM's share of exact exchange falls from 100% at short range to 22% at long range, which is the inverse of the crystal's electronic permittivity, and is half way between at 0.4 Å.", "As the Fermi level rises through the gap, the defect's charge goes from 0 to −1, then −2. (0/−1) lies 2.85 eV above the valence-band top and 2.32 eV below the conduction-band bottom. (−1/−2) lies 2.93 eV above the valence-band top and 2.24 eV below the conduction-band bottom. No positive state was found to be stable in the gap.", "Counting from the valence-band top, the study from r²SCAN's energies, in HSE06's gap of 4.2 eV, has (0/−1) at 2.13 eV; (−1/−2) at 2.19 eV. That puts (0/−1) 2.11 eV and (−1/−2) 2.06 eV below HSE06's conduction-band bottom.", "At a charge of −2, it has 4 O at 2.08 to 2.40 Å, where Te had 4 O at 1.86 to 2.18 Å, and lies 0.3 Å off the site. At a charge of −1, with one unpaired electron and 53% of the atoms' spin on one Sn, it has 4 O at 1.99 to 2.19 Å, where Te had 4 O at 1.86 to 2.18 Å. At a charge of 0, it has 5 O at 1.94 to 2.35 Å, where Te had 4 O at 1.86 to 2.18 Å, and lies 0.4 Å off the site, and one O atom has moved 0.9 Å off its site.", "At a charge of −2, DD-RSH-CAM leaves a force of 1.0 eV/Å, net of any in the perfect cell, on an atom, so that state might gain up to some tenths of an eV by relaxing.", "No run was made at a positive charge, since the search stops where PBEsol shows no level of the defect's own for more holes, so such a state isn't ruled out.", "The charge −1 is stable by only 0.04 eV, which is within this method's error, so it may not be stable at all. In our tests on nine oxides of Zn, Cd or main-group metals, DD-RSH-CAM's gap was always wider than the measured one, by 0.7 eV on average. So this gap may be too wide, and levels may lie nearer one edge or both than is given."]}, "run_times": {"this_property": ["Our DFT code, r²SCAN DFPT permittivity and Born charges with their ground state (12 atoms, 48 k-points, further k-points of its own for the field's response): 16 s on 16 vCPUs (AMD EPYC).", "Our DFT code, RPA@r²SCAN dielectric matrix at one q-point with its ground state (12 atoms, 4 k-points, 793 empty bands, 150 eV screening cutoff): 25 s on 16 vCPUs (AMD EPYC).", "Our DFT code, DD-RSH-CAM single point (12 atoms, 32 k-points): 30 s on 16 vCPUs (AMD EPYC).", "Our DFT code, DD-RSH-CAM's screened stand-in single point with band energies (12 atoms, 32 k-points, bands at 4 k-points): 52 s on 16 vCPUs (AMD EPYC).", "Our DFT code, r²SCAN single point (12 atoms, 48 k-points): 8 s on 4 vCPUs (AMD EPYC).", "Our DFT code, HSE06 single point with band energies (12 atoms, 32 k-points, bands at 4 k-points): 43 s on 16 vCPUs (AMD EPYC).", "Our DFT code, r²SCAN single point with band energies (12 atoms, 108 k-points, bands at 4 k-points): 9 s on 4 vCPUs (AMD EPYC).", "Our DFT code, r²SCAN DFPT Γ-point phonons, permittivity and Born charges with their ground state (12 atoms, 48 k-points, further k-points of its own for the field's response): 21 s on 16 vCPUs (AMD EPYC).", "pydefect, finite-size charge corrections, 9 runs: 2 to 3 s each on 4 vCPUs (AMD EPYC), summing to 20 s.", "Its runs, timed or not, include those on the perfect crystal, and the semilocal search for the defect's structures."]}}